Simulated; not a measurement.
{"formula": "HfZrAu2Ga2", "space_group": "P-6m2", "property": "optical response and colour of a metal", "method": {"name": "r²SCAN", "program": "dft", "known_error": "In our tests on 21 metals, its reflectance near 633 nm missed the measured one by 4 percentage points in the median, but by 19 to 28 in copper, TiN and AuAl₂, and in an earlier test by 38 in VN."}, "notes": ["The spectrum is that of independent particles, without local fields or spin–orbit coupling. The free electrons' damping isn't calculated, but taken as 0.1 eV. The transitions between bands are smeared by 0.1 eV, and their lifetimes, which would smooth peaks and dips, are left out.", "A reflectance is a flat surface's at normal incidence, and the colour is that of its mirror reflection in daylight. They and ε are means over polarisations. The film is free-standing and has that mean ε, and the sunlight is AM1.5G. The sphere is far smaller than the wavelength, and a value for a range is a mean over photon energy.", "r²SCAN puts the filled d bands of Au too high, so any transitions from them begin too low, in a true metal by some tenths of an eV.", "The lowest plasmon is taken as the first energy at which ε₁ rises through zero with an ε₂ under 2, or under 5 if that zero is sharp. The strongest peak of energy loss can lie far higher. Over 8 eV ε₁ often grazes zero, so the plasmon can be many eV wide, and another zero could have counted. Its energy hasn't been tested against measurement."], "caution": "The crystal's structure or ground state is in some doubt; see the notes after the results.", "values": {"unscreened_plasma_energy_of_free_electrons_eV": 2.43, "least_unscreened_plasma_energy_over_polarisations_eV": 2.11, "polarisation_of_plasmon_and_onset": "across c", "lowest_plasmon_eV": 13.86, "interband_onset_eV": null, "reflectance_percent": {"450 nm": 47, "550 nm": 54, "633 nm": 53, "650 nm": 52}, "permittivity_at_633_nm": {"ε1": 14, "ε2": 26}, "interband_ε2": {"0.5 eV": 0.39, "0.75 eV": 12, "1 eV": 29, "1.25 eV": 21, "1.5 eV": 20, "2 eV": 26, "3 eV": 15, "5 eV": 9.6}, "colour_CIELAB": {"L*": 79, "a*": -4, "b*": 5, "C*": 6}, "sunlight_absorbed_by_an_opaque_piece_percent": 49, "daylight_through_a_10_nm_film_percent": 17, "width_of_hyperbolic_range_eV": 0.0, "absorption_of_a_small_sphere_in_water_um2_per_um3": {"400 to 700 nm": 11, "700 to 1350 nm": 3.5}, "mean_interband_ε2_from_800_to_2500_nm": 18}, "structure": {"cell": {"a": 4.347, "c": 6.703}, "sites": [["Hf", "1a", 0, 0, 0], ["Zr", "1b", 0, 0, 0.5], ["Au", "2h", "1/3", "2/3", 0.2846], ["Ga", "2i", "2/3", "1/3", 0.2091]], "relaxed_in": "r²SCAN", "starting_structure": "a calculated one from the Open Quantum Materials Database"}, "ground_state": {"method": "r²SCAN", "program": "dft", "energy_above_hull_meV_per_atom": 24, "magnetic_order": "none"}, "notes_on_the_results": {"notes": ["The free electrons' plasma energy is 2.43 eV (2.6 across c and 2.1 along c). The plasmon is given for light polarised across c, where the crystal conducts best. That polarisation's ε₁ first rises through zero at 0.46 eV, but with an ε₂ of 7.6 that is too damped to count as a plasmon. The lowest zero that is sharp, or has little loss, is the plasmon at 13.86 eV.", "Up to 8 eV, the mean ε₂ of the transitions between bands has local peaks of 31 at 1.0 eV, 26 at 2.3 eV and 12 at 5.7 eV. For light polarised across c, the ε₂ of the transitions between bands is already over 1 at 0.3 eV, the lowest energy that is looked at, so no onset is given. A clear window, in which it stays under 1 just above the plasmon, is looked for only where the plasmon lies under 5 eV.", "At 633 nm, by axis, ε is 16 + 20i across c and 8.7 + 38i along c. Depending on the polarisation, it reflects 49% across c and 61% along c, a contrast of 12 points.", "The absorption of a small sphere of it in water has no strong, clear peak between 0.5 and 5 eV, but rises to 54 μm² per μm³ by 5 eV. The sphere's plasmon needs ε₁ near −3.5 and a small ε₂.", "From 3.73 eV to 4.36 eV, ε₁ is negative for one polarisation and positive for another, and that is the widest of several such stretches. But to count as hyperbolic it has to be larger in size than ε₂ in both, and no such range is 0.05 eV wide. Within that stretch it comes nearest at 4.08 eV, where ε is 4.6 + 15i across c and −4.1 + 13i along c.", "The remaining notes are on the crystal's structure and ground state.", "The crystal lies 24 meV per atom above another structure of this formula, one from OQMD in space group P-6m2 too but with its atoms arranged differently."]}, "run_times": {"this_property": ["r²SCAN single point with independent-particle optics (6 atoms, 700 k-points, 95 bands, k·p interpolation between the k-points): 66 s on 4 vCPUs (AMD EPYC)."]}}